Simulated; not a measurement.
{"formula": "NaLiPbCl4", "space_group": "Imma", "property": "Bader charges", "method": {"name": "r²SCAN+rVV10, with Bader's analysis of the density", "program": "our DFT code", "known_error": "In our tests on over 100 crystals, our DFT code's and VASP's mean charges of an element differed by 0.01 e in the median, and by about 0.3 e at most, in perchlorates, where our DFT code's match a calculation with all the electrons."}, "notes": ["Sites are numbered by element in the order of the structure's list, and are given only where an element's atoms differ by 0.05 e or more.", "A Bader charge is not an oxidation state: in a salt it's usually smaller, and in an alloy it also counts how the atoms share the space.", "Our own script averages the atoms' charges, and gives any maximum of the density on a bond between two like atoms of a non-metal or metalloid to those atoms.", "The values leave out spin–orbit coupling.", "The remaining notes are on the crystal's structure and ground state.", "Without spin–orbit coupling, the gap in r²SCAN+rVV10 of a halide of Tl or Pb is typically about 10% too narrow.", "With spin–orbit coupling a gap in r²SCAN+rVV10 is usually too narrow, so it needn't be nearer the real one than the gap without."], "structure": {"cell": {"a": 7.827, "b": 8.139, "c": 11.246}, "sites": [["Na", "4c", 0.25, 0.25, 0.25], ["Li", "4e", 0, 0.25, 0.6389], ["Pb", "4a", 0, 0, 0], ["Cl", "8h", 0, 0.0055, 0.2543], ["Cl", "8i", 0.238, 0.25, 0.4983]], "relaxed_in": "r²SCAN+rVV10", "starting_structure": "a calculated one from the Alexandria database"}, "values": {"mean_charges_e": {"Na": 0.88, "Li": 0.91, "Pb": 1.31, "Cl": -0.78}, "charges_of_unlike_sites_e": {"Cl1": -0.8, "Cl2": -0.75}, "mean_basin_volumes_Å3": {"Na": 9.1, "Li": 3.9, "Pb": 23.6, "Cl": 35.3}}, "ground_state": {"method": "r²SCAN+rVV10", "program": "our DFT code", "energy_above_hull_meV_per_atom": 60, "magnetic_order": "none"}, "run_times": {"this_property": ["Our DFT code, r²SCAN+rVV10 single point with Bader charges (14 atoms, 5×5×5 k-mesh): 21 s on 4 vCPUs (AMD EPYC)."]}}